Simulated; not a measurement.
{"formula": "Mn2Ta2O7", "space_group": "C2/m", "property": "orbital make-up of the electronic states", "method": {"name": "r²SCAN+U (U = 1.7 eV on Mn), with Löwdin's projections of the states", "program": "our DFT code", "known_error": "In our tests on eleven compounds of Cr to Ni, VASP's U, which acts on other orbitals than our DFT code's, gave the d states 1 to 9 points more of the valence edge, in one made the lowest empty state another band's, and moved the d states' centre up by up to 0.4 eV and the anion's p down by up to 0.6 in the five where those were compared, while another choice of orbitals often changes a share by 10 to 60% of itself."}, "notes": ["Our DFT code projects the states on free atoms' orbitals, made orthogonal by Löwdin's method, and our own script averages over energy, so counts and shares are approximate.", "A shell's centre is the mean energy of the middle 80% of its filled states, over all its element's atoms, and its marks are the means around their 10% and 90% points. Its count includes its share of the bonds, so a formally empty shell has one too.", "What a shell has below the lowest energy that is counted, as in the 2s bands of N, O and F, is left out, so its count can be short.", "Energies are from the valence-band top, and states are counted down to −12 eV. A shell may have gaps between its marks, so its centre is a mean and needn't be a level. Weight in a distant band can pull a mark far out, and the centre too.", "The U lowers the filled states of the shell that it acts on and raises the empty ones, so these figures depend on its size.", "The shares of the highest filled and the lowest empty state are means over any states that are degenerate with them. Those within 0.3 eV can differ, since a flatter band nearby can outweigh that state.", "The rest of the states lies in shells that aren't named, such as most elements' outer s, or in no orbital, as between the atoms. Most metals' empty p shells aren't projected on, so their neighbours' counts and shares take in part of that weight.", "These states are calculated without spin–orbit coupling, which would split Ta 5d.", "The remaining notes are on the crystal's structure and ground state.", "In our tests on oxides of divalent Mn or Ni, the gap in r²SCAN with a U was mostly too narrow, by up to 1.8 eV.", "r²SCAN+U can choose the wrong magnetic order, or give one to a crystal that really has none."], "caution": "The crystal's structure or ground state is in some doubt; see the notes after the results.", "values": {"filled_shells": {"Mn 3d": {"electrons_per_atom": 5.1, "centre_eV": -2.17, "lower_mark_eV": -4.7, "upper_mark_eV": -0.4}, "Ta 5d": {"electrons_per_atom": 2.4, "centre_eV": -4.73, "lower_mark_eV": -6.1, "upper_mark_eV": -2.5}, "O 2p": {"electrons_per_atom": 5.0, "centre_eV": -3.6, "lower_mark_eV": -5.6, "upper_mark_eV": -1.7}}, "shares_within_0.3_eV_of_the_valence_band_top_percent": {"Mn 3d": 49, "O 2p": 43, "Ta 5d": 6, "the rest": 3}, "shares_within_0.3_eV_of_the_conduction_band_bottom_percent": {"Ta 5d": 72, "O 2p": 15, "Mn 3d": 3, "the rest": 9}, "shares_of_the_highest_filled_state_percent": {"Mn 3d": 48, "O 2p": 44, "Ta 5d": 4, "the rest": 3}, "shares_of_the_lowest_empty_state_percent": {"Ta 5d": 73, "O 2p": 14, "Mn 3d": 1, "the rest": 13}}, "structure": {"cell": {"a": 6.615, "b": 9.021, "c": 5.372, "beta": 100.66}, "sites": [["Mn", "4g", 0, 0.3095, 0], ["Ta", "4i", 0.256, 0, 0.391], ["O", "2c", 0, 0, 0.5], ["O", "4i", 0.4368, 0, 0.7174], ["O", "8j", 0.2263, 0.1715, 0.2019]], "relaxed_in": "r²SCAN+U (U = 1.7 eV on Mn)", "starting_structure": "a calculated one from the Alexandria database"}, "ground_state": {"method": "r²SCAN+U", "program": "our DFT code", "energy_above_hull_meV_per_atom": 65, "magnetic_order": "antiferromagnetic"}, "notes_on_the_results": {"notes": ["The remaining notes are on the crystal's structure and ground state.", "Learned potentials relaxed some other structures of this formula and put them higher, and DFT didn't calculate them, so one may still be lower."]}, "run_times": {"this_property": ["Our DFT code, r²SCAN+U single point with density of states (22 atoms, 75 k-points, 726-point k-mesh for the density of states, spin-polarised): 62 s on 16 vCPUs (AMD EPYC)."]}}